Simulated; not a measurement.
{"formula": "V2Pd8Pt", "space_group": "C2/m", "property": "Bader charges", "method": {"name": "r²SCAN, with Bader's analysis of the density", "program": "our DFT code", "known_error": "In our tests on over 100 crystals, our DFT code's and VASP's mean charges of an element differed by 0.01 e in the median, and by about 0.3 e at most, in perchlorates, where our DFT code's match a calculation with all the electrons."}, "notes": ["Sites are numbered by element in the order of the structure's list, and are given only where an element's atoms differ by 0.05 e or more.", "A Bader charge is not an oxidation state: in a salt it's usually smaller, and in an alloy it also counts how the atoms share the space.", "Our own script averages the atoms' charges, and gives any maximum of the density on a bond between two like atoms of a non-metal or metalloid to those atoms.", "Electrons between the atoms, as in an electride, count as an atom's unless the density has a maximum there.", "The values leave out spin–orbit coupling.", "The remaining notes are on the crystal's structure and ground state.", "r²SCAN can give a metal moments that are too large, or that the real one lacks, and can choose the wrong order."], "values": {"mean_charges_e": {"V": 1.23, "Pd": -0.27, "Pt": -0.29}, "charges_of_unlike_sites_e": {"Pd1": -0.33, "Pd2": -0.28, "Pd3": -0.35, "Pd4": -0.12}, "mean_basin_volumes_Å3": {"V": 10.0, "Pd": 15.5, "Pt": 17.3}}, "structure": {"cell": {"a": 13.9, "b": 3.918, "c": 6.168, "beta": 105.99}, "sites": [["V", "4i", 0.2753, 0, 0.3565], ["Pd", "4i", 0.0981, 0, 0.4584], ["Pd", "4i", 0.1821, 0, 0.9129], ["Pd", "4i", 0.356, 0, 0.7985], ["Pd", "4i", 0.452, 0, 0.2711], ["Pt", "2a", 0, 0, 0]], "relaxed_in": "r²SCAN", "starting_structure": "a calculated one from the Alexandria database"}, "ground_state": {"method": "r²SCAN", "program": "our DFT code", "energy_above_hull_meV_per_atom": 54, "magnetic_order": "ferromagnetic"}, "run_times": {"this_property": ["Our DFT code, r²SCAN single point with Bader charges (11 atoms, 640 k-points, spin-polarised): 99 s on 16 vCPUs (Intel Xeon)."]}}